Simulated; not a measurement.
{"formula": "BaCoTaO5", "space_group": "C2/c", "property": "band gap", "method": {"name": "HSE06, without phonons or spin–orbit coupling, but for the values that name the coupling", "program": "dft", "known_error": "In our tests on 44 magnetic insulators of 3d metals, HSE06 missed the measured gap, mostly an edge of absorption, by 0.7 eV on average, and was usually too wide."}, "notes": ["Whether the gap is direct is judged in the zone of the magnetic cell, which is twice as large as the crystal's primitive cell and folds its bands.", "Excitations within a partly filled d shell can absorb light far below this gap.", "That is with the moments along c, and is only an estimate, since a magnet's band edges may be other states in the two methods.", "The remaining notes are on the crystal's structure and ground state.", "r²SCAN+U can choose the wrong magnetic order, or give one to a crystal that really has none."], "values": {"band_gap_eV": 2.72, "gap_type": "indirect", "least_direct_gap_eV": 2.81, "band_gap_with_spin_orbit_eV": 2.71, "sizes_of_the_largest_moments_within_atomic_spheres_μB": {"Co": 2.94, "O": 0.18}}, "structure": {"cell": {"a": 6.89, "b": 9.598, "c": 7.521, "beta": 111.81}, "sites": [["Ba", "4e", 0, 0.3307, 0.25], ["Co", "4e", 0, 0.6843, 0.25], ["Ta", "4a", 0, 0, 0], ["O", "4e", 0, 0.0562, 0.25], ["O", "8f", 0.0826, 0.1932, 0.5967], ["O", "8f", 0.1994, 0.438, 0.9126]], "relaxed_in": "r²SCAN+U (U = 2.3 eV on Co)", "starting_structure": "a calculated one from the Alexandria database"}, "ground_state": {"method": "r²SCAN+U", "program": "dft", "energy_above_hull_meV_per_atom": 82, "band_gap_eV": 1.41, "band_gap_with_spin_orbit_eV": 1.41, "magnetic_order": "antiferromagnetic"}, "notes_on_the_results": {"notes": ["The gap with spin–orbit coupling is HSE06's, less the 0.01 eV that the coupling takes from the gap in r²SCAN+U on this structure."]}, "run_times": {"this_property": ["HSE06 single point with band energies (32 atoms, 20 k-points, bands at 8 k-points, spin-polarised): 2.8 min on 16 vCPUs (AMD EPYC)."]}}